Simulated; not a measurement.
{"material": "amorphous Ge₂₅Ga₁₂Se₆₃", "nominal_atomic_percent": {"Ga": 12.0, "Ge": 25.0, "Se": 63.0}, "how_its_cells_were_made": "A learned potential (a NEP) cooled 6 melts of about 100 atoms (starting temperature 1200 K) at 0.7 K/ps, under 0.3 GPa, and another, PET-MAD, annealed them. VASP, in r²SCAN+rVV10 without spin, then relaxed each glass's atoms and volume at 0 K. The melts were cooled under a load, which was chosen to bring six trial glasses near their measured densities. So fast a quench leaves more disorder than a real glass has, and the composition may really crystallise or unmix.", "cells": 6, "density": {"method": "The volume that VASP's r²SCAN+rVV10 gave after the learned potential's quench.", "known_error": "It was about 4% under the measured density in 32 chalcogenide glasses and films.", "g_per_cm3": 4.44}, "thermal_conductivity": {"method": "Calculated by the harmonic theory of Allen and Feldman, in r²SCAN+rVV10 without spin, by our plane-wave PAW DFT code. That relaxed each cell's atoms again at its volume, to 0.003 eV/Å, and found its force constants by perturbation theory, at 420 eV and Γ. They were interpolated to 4×4×4 wavevectors, with the long-ranged forces of the Born charges. A mode's diffusivity sums its couplings to the others by the heat flux, and we gave that sum's delta function a Gaussian's standard deviation of 0.43 to 0.45 meV, which is four spacings of the lower half of the modes. The modes have Bose–Einstein statistics, and the structure is frozen at every temperature. Anharmonicity, the long free paths of sound waves, any electrons' heat and a film's interfaces are left out.", "known_error": "It usually reads low, and it failed its check on changes. For about 35 chalcogenide glasses and films at room temperature, it gave a median of about 0.75 of the measured value, and 0.6 to 1.15 for eight in ten. Most bulk selenides read about 0.7, as did Ge₂Sb₂Te₅, the best-measured film, while one laboratory's films and two Te-rich glasses mostly read high. It followed the changes among bulk Ge–Ga–Se glasses, but among like tellurides it did worse than assuming none. Other temperatures are unchecked, and many such glasses soften or crystallise below 600 K.", "numerical_tests": "In tests on about ten chalcogenide cells, another k-point moved the value at 300 K by up to 4%, and the recommended 500 eV by about 1% at most. Leaving out the Born charges' forces lowered it by 2 to 6%. VASP's force constants, with our own sum, gave 7% more in one cell. Twice the atoms moved GeSe₂'s by −1 ± 3%.", "at_300_k_w_per_m_k": 0.184, "its_standard_error_over_the_cells": 0.004, "by_cell_at_300_k_w_per_m_k": {"1": 0.175, "2": 0.189, "3": 0.192, "4": 0.183, "5": 0.168, "6": 0.195}, "thermal_diffusivity_at_300_k_mm2_per_s": 0.134, "by_temperature_w_per_m_k": {"100 K": 0.159, "150 K": 0.173, "200 K": 0.179, "250 K": 0.182, "300 K": 0.184, "400 K": 0.186, "500 K": 0.187, "600 K": 0.187}}, "minimum_thermal_conductivity": {"method": "Cahill and Pohl's formula, for comparison, with the speeds of sound from Voigt's averages of VASP's r²SCAN+rVV10 elastic constants. For those a learned potential proposed how the ions follow a strain.", "known_error": "It reads high. For about 35 chalcogenides, the value at 300 K was a median 1.3 times the measured one, and 1.1 to 2.1 for eight in ten. Such cells' Young's moduli average about 14% under the measured ones, so the speeds are probably a little low.", "longitudinal_and_transverse_speeds_km_per_s": [2.57, 1.42], "at_300_k_w_per_m_k": 0.32, "at_high_temperature_w_per_m_k": 0.32}, "thermodynamics": {"method": "Our harmonic sums over the same r²SCAN+rVV10 modes of our DFT code, at constant volume.", "known_error": "They weren't checked against measurements. They leave out anharmonicity, expansion, the glass transition and the configurational entropy.", "heat_capacity_j_per_g_k": {"100 K": 0.219, "150 K": 0.265, "200 K": 0.289, "250 K": 0.301, "300 K": 0.308, "400 K": 0.316, "500 K": 0.32, "600 K": 0.322}, "vibrational_entropy_at_300_k_j_per_k_and_mole_of_atoms": 38.9, "zero_point_energy_mev_per_atom": 28.5}, "vibrations": {"method": "Our sums over the same harmonic r²SCAN+rVV10 modes and Allen–Feldman diffusivities of our DFT code, with the cells pooled. A participation ratio is 1 where all atoms share a mode's energy equally.", "known_error": "They weren't checked against measurements. In four cells of various glasses, VASP's wavenumbers agreed within about 5 cm⁻¹ (root mean square). So small a cell describes the lowest band poorly, and overstates a localised mode's participation ratio.", "columns": ["per cent of the modes", "their mean diffusivity in mm²/s", "per cent of the conductivity at 300 K", "their mean participation ratio at Γ", "per cent of the infrared intensity at Γ, by the Born charges of every cell"], "by_wavenumber_per_cm": {"0 to 20": [1.3, 0.691, 7.2, 0.25, 0.0], "20 to 40": [6.5, 0.357, 18.3, 0.47, 0.4], "40 to 60": [9.1, 0.255, 18.3, 0.48, 1.0], "60 to 80": [11.5, 0.2, 18.0, 0.48, 2.1], "80 to 100": [10.7, 0.161, 13.5, 0.48, 2.9], "100 to 120": [7.8, 0.124, 7.5, 0.43, 2.8], "120 to 140": [4.7, 0.082, 3.0, 0.32, 2.2], "140 to 160": [3.6, 0.039, 1.1, 0.22, 2.4], "160 to 180": [3.6, 0.029, 0.8, 0.14, 4.6], "180 to 200": [6.6, 0.036, 1.7, 0.21, 8.2], "200 to 220": [5.9, 0.032, 1.4, 0.19, 10.4], "220 to 240": [5.4, 0.038, 1.5, 0.18, 14.6], "240 to 260": [5.7, 0.065, 2.6, 0.23, 21.1], "260 to 280": [5.7, 0.059, 2.3, 0.21, 11.9], "280 to 300": [5.7, 0.041, 1.6, 0.17, 7.6], "300 to 320": [5.1, 0.032, 1.1, 0.14, 6.3], "320 to 340": [1.0, 0.019, 0.1, 0.08, 1.4]}}, "dielectric_response": {"method": "Perturbation theory in r²SCAN+rVV10 by our DFT code, on one shifted k-point, with the ions' part from the harmonic modes at Γ. One soft mode can dominate that part in a cell, so these are medians over every cell.", "known_error": "These weren't checked against measurements, and defect levels in a quenched cell's gap can inflate them. In 99 chalcogenide cells the electronic constant was a median 6% above that of a method in VASP, and the static one 9%.", "electronic_dielectric_constant": 6.65, "static_dielectric_constant": 10.4, "mean_born_charges_e": {"Ga": 2.39, "Ge": 2.38, "Se": -1.41}}, "run_times": ["r²SCAN+rVV10 relaxation, perturbation theory with a field and Allen–Feldman sums in our DFT code, 6 runs (100 atoms): 3,132 to 3,912 s each on 16 vCPUs (AMD EPYC)."]}